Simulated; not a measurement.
{"formula": "Pt3As2", "space_group": "Ibam", "property": "band gap", "method": {"name": "HSE06, without phonons or spin–orbit coupling, but for the values that name the coupling", "program": "dft", "known_error": "In our tests HSE06 closed several narrow gaps, of up to 0.3 eV, and an optical one of 0.75 eV. A zero can also be false where the real crystal has a lower symmetry."}, "values": {"band_gap_eV": 0.0, "band_gap_with_spin_orbit_eV": 0.0}, "structure": {"cell": {"a": 6.147, "b": 10.527, "c": 5.219}, "sites": [["Pt", "4a", 0, 0, 0.25], ["Pt", "8j", 0.1128, 0.3838, 0], ["As", "8j", 0.2292, 0.1559, 0]], "relaxed_in": "r²SCAN", "starting_structure": "a guess, made by putting other elements into another crystal's structure, and relaxing or resizing it with learned potentials"}, "ground_state": {"method": "r²SCAN", "program": "dft", "energy_above_hull_meV_per_atom": 59, "band_gap_eV": 0.0, "band_gap_with_spin_orbit_eV": 0.0, "magnetic_order": "none"}, "notes_on_the_results": {"notes": ["When HSE06 is made self-consistent with spin–orbit coupling, there is still no gap."]}, "run_times": {"this_property": ["HSE06 single point with band energies (10 atoms, 5×5×5 k-mesh, bands at 13 k-points): 62 s on 16 vCPUs (Intel Xeon).", "r²SCAN+SOC single point with band energies (10 atoms, 160 k-points, with a search for the band edges over many further k-points): 22 s on 16 vCPUs (AMD EPYC).", "HSE06+SOC single point with band energies (10 atoms, 5×5×5 k-mesh, bands at 4 k-points): 3.3 min on 32 vCPUs (AMD EPYC).", "Together these used 2.2 vCPU-hours."]}}